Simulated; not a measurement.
{"formula": "Er(SeO3)Cl", "space_group": "Pnma", "property": "effective masses", "method": {"name": "r²SCAN without spin–orbit coupling or phonons, as the bare bands' conductivity masses, averaged over each edge's carriers at 300 K", "program": "Our DFT code and BoltzTraP2 26.3.1"}, "notes": ["A carrier's mass is the harmonic mean over directions.", "The distance to the next band is the least at one k-point, among the states within 0.1 eV of the edge.", "Real 4f levels, which are left out, can lie within the gap, and then take the place of a band edge.", "Coordinates of k are in the reciprocal axes of the conventional cell.", "The remaining notes are on the crystal's structure and ground state.", "Er is calculated as trivalent, with its 4f electrons held in the core, so their moment and levels are left out. Its PAW file is pslibrary's, regenerated with an added f projector that was set by agreement with VASP.", "The gap in r²SCAN is usually too narrow, but the 4f levels that are left out, above all Pr's and Tb's, can really lie inside a wide gap, and make the real one narrower still."], "caution": "Some of these results are doubtful; see the notes after them.", "structure": {"cell": {"a": 7.248, "b": 6.869, "c": 8.715}, "sites": [["Er", "4c", 0.1014, 0.25, 0.0386], ["Se", "4c", 0.2107, 0.25, 0.6331], ["Cl", "4c", 0.4332, 0.25, 0.1856], ["O", "4c", 0.2501, 0.25, 0.8222], ["O", "8d", 0.1397, 0.572, 0.0693]], "relaxed_in": "r²SCAN", "starting_structure": "a measured one from the Crystallography Open Database"}, "values": {"electron_mass_mₑ": 3.8, "electron_masses_by_direction_mₑ": {"along b": 1.7, "along a": 9.4, "along c": 10}, "electron_density_of_states_mass_mₑ": 12, "effective_density_of_conduction_states_at_300_K_per_cm3": 1e+21, "conduction_bottom_at": "near k = (0, 0.27, 0.25)", "distance_to_the_next_conduction_band_eV": 0.0, "hole_mass_mₑ": 3.7, "hole_masses_by_direction_mₑ": {"along a": 2.5, "along c": 3.5, "along b": 8.1}, "hole_density_of_states_mass_mₑ": 7.0, "effective_density_of_valence_states_at_300_K_per_cm3": 4.7e+20, "valence_top_at": "zone-boundary point k = (0.5, 0, 0)", "distance_to_the_next_valence_band_eV": 0.0}, "ground_state": {"method": "r²SCAN", "program": "our DFT code", "energy_above_hull_meV_per_atom": 0, "magnetic_order_without_4f_moments": "none"}, "notes_on_the_results": {"notes": ["Two bands meet at the valence top."], "on_the_method": {"known_error": "We have no test on bands as narrow as its electrons' and holes', whose masses depend strongly on the functional, and whose real carriers often hop as small polarons."}}, "run_times": {"this_property": ["Our DFT code, r²SCAN single point with band energies, 6 runs (24 atoms, 24 k-points): from 11 s (bands at 30 k-points) to 41 s (bands at 320 k-points) on 16 vCPUs (AMD EPYC), summing to 3.0 min.", "Our DFT code, r²SCAN single point with band energies (24 atoms, 24 k-points, bands at 2 k-points): 15 s on 4 vCPUs (AMD EPYC).", "BoltzTraP2, band interpolation and Boltzmann transport (24 atoms, 12 bands, 676 irreducible k-points): 16 s on 4 vCPUs (AMD EPYC).", "Together these used 51 vCPU-minutes."]}}